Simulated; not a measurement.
{"formula": "Cs2Au2PaTe4", "space_group": "C2/m", "property": "refractive index and optical absorption", "method": {"name": "r²SCAN+rVV10 by independent particles, moved to HSE06's gap, without excitons, local fields, phonons or spin–orbit coupling", "program": "dft", "known_error": "We have no test on magnets, and in our tests on 54 other crystals with direct gaps over 1.2 eV, it missed the refractive index measured below the gap by 3% on average."}, "notes": ["Spin–orbit coupling, which is left out, splits a partly filled f shell, and may change the gap and this spectrum markedly.", "The onsets share the error of HSE06's gap. We have no test on such magnets, and in our tests on four magnetic dioxides of actinides HSE06 missed the measured gap by 0.3 eV on average.", "The remaining notes are on the crystal's structure and ground state.", "Few compounds of Pa have been made, so a missing competing phase is likelier than usual.", "A partly filled 5f shell has several states in r²SCAN, and a calculation can end in one that is up to 0.1 eV per atom above the lowest, with another gap and another ranking of the magnetic orders.", "With moments on an open 5f shell, the gap in r²SCAN+rVV10 was typically one to two thirds of HSE06's in our tests, both without spin–orbit coupling, which may narrow them.", "With spin–orbit coupling a gap in r²SCAN+rVV10 is usually too narrow, so it needn't be nearer the real one than the gap without.", "r²SCAN+rVV10 can choose the wrong magnetic order, or give one to a crystal that really has none."], "caution": "Some of these results are doubtful; see the notes after them.", "structure": {"cell": {"a": 18.987, "b": 4.603, "c": 8.26, "beta": 112.92}, "sites": [["Cs", "4i", 0.1461, 0, 0.6176], ["Au", "4i", 0.3734, 0, 0.7896], ["Pa", "2a", 0, 0, 0], ["Te", "4i", 0.1832, 0, 0.144], ["Te", "4i", 0.4912, 0, 0.2506]], "relaxed_in": "r²SCAN+rVV10", "starting_structure": "a calculated one from the Alexandria database"}, "values": {"refractive_index_at_long_wavelengths": 2.61, "electronic_permittivity": 6.87, "refractive_index_at_589_nm": 3.07, "refractive_index_at_589_nm_by_polarisation": {"at 40° from c": 2.6, "at 18° from a": 3.02, "along b": 3.58}, "birefringence_at_long_wavelengths": 0.46, "birefringence_at_589_nm": 0.971, "abbe_number": null, "onset_of_direct_absorption_at_1_per_μm_eV": 1.78, "onset_above_band_gap_eV": 0.29, "onset_of_direct_absorption_at_10_per_μm_eV": 2.68, "direct_absorption_at_589_nm_per_μm": 0.31, "efficiency_of_an_ideal_solar_cell_0.5_μm_thick_by_direct_absorption_percent": 20.4}, "ground_state": {"method": "r²SCAN+rVV10", "program": "dft", "energy_above_hull_meV_per_atom": 18, "magnetic_order": "antiferromagnetic"}, "notes_on_the_results": {"notes": ["Every transition is moved up by 0.74 eV, which makes the least direct gap 1.53 eV, as in HSE06. The band gap in HSE06 is 1.49 eV, and without phonons nothing is absorbed between the two. The spectrum's run in the DFT code moved the transitions up by 0.65 eV, and our own script moved them from there to HSE06's direct gap, keeping their dipoles and finding the change in ε₁ by the Kramers–Kronig relation.", "The transition across r²SCAN+rVV10's least direct gap is forbidden or nearly so: its Kane energy 2|p|²/m is under 0.01 eV. The first transition at that point whose mean Kane energy is 1 eV or more lies 2.50 eV higher.", "Some polarisation reaches 1 per μm at 1.53 eV, and at 2.33 eV all of them do, a spread of 0.80 eV. The first polarisation lies at 55° from c and the last at 51° from c, 4° apart. In between, the strongest absorption falls back to 0.25 per μm, at 2.08 eV.", "Up to 9 eV, the mean ε₂, smoothed by 0.1 eV, has peaks of 9.0 at 4.4 eV and 6.2 at 6.3 eV.", "Light of 589 nm lies above the direct gap, so the index there is the real part of a complex one, which we haven't tested and which can change fast with the wavelength. The mean index rises by 0.2544 from 656 to 486 nm, for an Abbe number of 8.2, which doesn't count, since the crystal absorbs at or near those wavelengths.", "The mean indices, the absorption, its onsets and the efficiency are from n and k averaged over the three principal polarisations, whose permittivities are the eigenvalues of the complex tensor. The electronic permittivity is the mean of those eigenvalues in the static limit, and so needn't be the mean index squared. At 589 nm the three polarisations have indices of 2.60, 3.02 and 3.58, and coefficients 4πk/λ of 0.02, 0.39 and 0.51 per μm. The onsets that are given for single polarisations are for linear ones, which needn't be these. Where the polarisations differ much, a real film or powder can be far from their mean, depending on its grains' size and orientation.", "Sunlight (AM1.5G) offers 29.4 mA/cm² above the band gap of 1.49 eV, of which a film 500 nm thick on a mirror, with no reflection at its front, absorbs 18.8. With only the radiative loss of a perfect absorber with that gap, a film's efficiency would be 20.4%.", "In a magnet one shift for all transitions is crude, and those within an ion's own shell, which colour many such crystals, are missing. With Pa, spin–orbit coupling could lower the edge by anything from almost nothing to about 1.2 eV, and no value from this spectrum is corrected for that. If p, d or f levels of Au, Pa and Te form a band edge, spin–orbit coupling mixes them, which can brighten a weak or forbidden transition, though not one that parity forbids, and can shrink the spread between polarisations. r²SCAN+rVV10 misplaces the f levels of Pa, so the transitions from or to them are unreliable.", "The HSE06 gap to which the spectrum is moved is itself unsure. Another state of the electrons lies only 0.3 meV per atom above the one that is taken, and has other magnetic moments and a gap of about 1.3 eV, so the shift hangs on a very small difference in energy.", "The remaining notes are on the crystal's structure and ground state.", "The ground state's moments on protactinium are the spins alone, without the orbital moments that spin–orbit coupling brings. The real moments on protactinium, and their order, may be quite different, or they may vanish.", "The ground state's band edges weren't searched for again with spin–orbit coupling, so its gap with that may be too wide."]}, "run_times": {"this_property": ["HSE06 single point with band energies, 2 runs (18 atoms, 18 k-points, bands at 8 k-points, spin-polarised): 18 to 49 min each on 32 vCPUs (Intel Xeon).", "PBEsol+U single point, 2 runs (18 atoms, 8 k-points, spin-polarised): 33 s to 14 min each on 4 vCPUs (Intel Xeon).", "PBEsol+U search for the lowest filling of the orbitals (18 atoms, 8 k-points, spin-polarised, light settings): 10 min on 4 vCPUs (Intel Xeon).", "r²SCAN+rVV10 single point with independent-particle optics, 2 runs (18 atoms, 64 k-points, spin-polarised): 3.9 min (1 k-point for the optics, 55 empty bands) and 3.5 h (136 empty bands, k·p interpolation between the k-points) on 16 vCPUs (Intel Xeon).", "Together these used 95 vCPU-hours.", "Of these, the runs added for an absorption spectrum (methods run: r²SCAN+rVV10) used 58 vCPU-hours.", "A calculation may also rest on runs that weren't added for it."]}}